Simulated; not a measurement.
{"material": "amorphous Al₅₅Si₄₅ oxynitride with 42% N", "nominal_atomic_percent": {"Al": 22.67, "N": 24.68, "O": 34.09, "Si": 18.55}, "how_its_cells_were_made": "The learned potential PET-MAD-S 1.6 cooled 6 melts of about 99 atoms (starting temperature 3600 to 4300 K) at 78 to 94 K/ps, with its pressure corrected to DFT's, to 45% of their starting temperature, and then to 300 K in a few ps. VASP, in r²SCAN+rVV10 without spin, then relaxed each glass's atoms and volume at 0 K. Springs kept the hot anions from pairing. So fast a quench leaves more disorder than a real glass has, and the composition may really crystallise or unmix.", "cell": "Number 1 of 6. One cell's values scatter about the glass's.", "atoms_in_the_cell": {"Al": 23, "N": 25, "O": 35, "Si": 19}, "structure": {"method": "A learned potential's quench, last relaxed in r²SCAN+rVV10 by our DFT code.", "cubic_cell_side_angstrom": 10.398, "positions_angstrom": {"Al": [[5.04, 0.44, 2.37], [6.37, 7.64, 6.54], [0.35, 2.18, 1.4], [0.64, 2.85, 6.48], [3.08, 9.28, 8.55], [6.67, 1.08, 10.39], [0.0, 9.27, 9.84], [2.97, 2.27, 7.81], [1.89, 8.18, 0.79], [2.06, 4.27, 9.44], [4.81, 6.66, 8.79], [8.49, 5.4, 2.39], [2.39, 4.65, 4.38], [7.61, 4.61, 5.33], [9.16, 8.46, 2.22], [3.31, 6.93, 5.95], [6.26, 3.39, 2.36], [5.99, 2.58, 7.47], [4.48, 3.4, 5.11], [4.31, 9.49, 5.22], [4.94, 3.61, 10.09], [8.36, 7.38, 4.67], [2.48, 1.21, 4.28]], "N": [[6.0, 3.94, 4.21], [7.26, 4.59, 1.38], [9.01, 8.75, 8.84], [8.44, 4.89, 9.32], [10.05, 5.61, 1.33], [0.42, 0.73, 9.99], [2.15, 1.8, 1.44], [0.09, 3.28, 10.32], [3.92, 5.31, 5.12], [1.55, 9.92, 4.46], [6.77, 6.32, 5.18], [1.63, 6.61, 6.83], [6.63, 1.51, 2.03], [0.21, 9.37, 6.53], [3.02, 2.99, 3.79], [1.58, 8.26, 9.26], [5.6, 5.24, 9.6], [9.26, 5.19, 6.58], [2.03, 1.49, 6.25], [5.04, 8.97, 2.04], [6.04, 9.23, 5.63], [8.72, 4.36, 3.88], [3.12, 9.33, 6.71], [6.64, 9.62, 10.04], [4.67, 3.29, 1.48]], "O": [[1.59, 3.43, 7.89], [6.15, 1.47, 6.17], [8.31, 7.07, 2.91], [4.76, 0.55, 0.54], [7.72, 0.61, 4.29], [8.31, 1.58, 9.94], [1.59, 5.77, 3.35], [9.53, 2.73, 7.87], [0.54, 3.49, 2.74], [8.18, 0.1, 6.87], [2.49, 9.77, 0.74], [4.35, 3.0, 6.86], [2.93, 7.3, 1.8], [6.58, 7.53, 8.32], [0.68, 5.58, 9.26], [10.06, 2.27, 5.11], [4.64, 7.06, 7.06], [0.13, 8.46, 1.09], [8.3, 8.0, 6.34], [10.32, 7.07, 4.95], [9.36, 1.79, 2.61], [3.39, 3.15, 9.41], [4.3, 8.4, 9.6], [7.55, 7.07, 0.19], [3.76, 7.96, 4.37], [7.22, 3.81, 7.01], [3.03, 5.94, 9.03], [5.13, 6.34, 2.89], [2.88, 0.68, 8.93], [4.14, 0.48, 3.98], [5.93, 2.32, 9.21], [9.37, 8.97, 3.96], [8.37, 9.92, 1.81], [1.06, 4.42, 5.5], [2.24, 4.44, 1.16]], "Si": [[0.32, 5.84, 6.04], [9.06, 9.17, 7.21], [9.68, 3.04, 3.79], [3.14, 3.1, 1.97], [9.87, 4.87, 10.22], [7.08, 5.45, 10.34], [5.45, 5.61, 4.3], [5.14, 9.32, 0.36], [0.99, 5.01, 2.11], [0.29, 8.85, 4.87], [1.67, 6.73, 8.51], [1.72, 10.19, 6.22], [2.16, 0.77, 0.07], [9.73, 2.01, 9.42], [7.01, 0.2, 5.73], [8.63, 4.23, 7.77], [7.98, 0.77, 2.72], [7.48, 8.29, 9.46], [4.19, 7.67, 2.73]]}}, "density": {"method": "The volume that VASP's r²SCAN+rVV10 gave after the learned potential's quench.", "known_error": "It was 4% from the measured density (root mean square) in 45 oxide glasses and dense films.", "g_per_cm3": 3.05}, "thermal_conductivity": {"method": "Calculated by the harmonic theory of Allen and Feldman, in r²SCAN+rVV10 without spin, by our plane-wave PAW DFT code. That relaxed the cell's atoms again at its volume, to 0.003 eV/Å, and found its force constants by perturbation theory, at 500 eV and Γ. They were interpolated to 4×4×4 wavevectors, with the long-ranged forces of the Born charges. A mode's diffusivity sums its couplings to the others by the heat flux, and we gave that sum's delta function a Gaussian's standard deviation of 1.6 meV, which is four spacings of the lower half of the modes. The modes have Bose–Einstein statistics, and the structure is frozen at every temperature. Anharmonicity, the long free paths of sound waves, any electrons' heat and a film's interfaces are left out.", "known_error": "It usually reads low, and it failed its check on films. For about 55 bulk oxide glasses at room temperature, it gave a median 0.8 of the measured value, and 0.65 to 1.1 for eight in ten. About a quarter of those were measured as diffusivities, which we multiplied by our own heat capacities. For 19 oxide and nitride films the median was 0.8 too, but that range was 0.5 to 1.6, and it predicted the changes between one laboratory's films no better than assuming none. In–Zn and In–Ga–Zn oxides read 0.45 to 0.75, and no oxide of Hf or Zr could be checked. Other temperatures are nearly unchecked, and the cold values can be much lower still, as Si₃N₄'s was at 100 K.", "cautions": ["Some of these results are doubtful; see the notes after them."], "at_300_k_w_per_m_k": 1.37, "along_x_y_and_z_at_300_k_w_per_m_k": [1.43, 1.26, 1.42], "by_temperature_w_per_m_k": {"100 K": 0.529, "150 K": 0.84, "200 K": 1.07, "250 K": 1.25, "300 K": 1.37, "400 K": 1.54, "500 K": 1.63, "600 K": 1.69}, "notes_on_the_results": {"cautions": ["In this cell, halving or doubling the Gaussian changes the value at 100 K by 13%."]}}, "dielectric_response": {"method": "Perturbation theory in r²SCAN+rVV10 by our DFT code, on a shifted 2×2×2 mesh, with the ions' part from the harmonic modes at Γ. One soft mode can dominate that part in a cell.", "known_error": "These weren't themselves checked against measurements. In 356 oxide cells both constants were a median 2% above those of a method in VASP, whose static constant erred by about 25% against measured oxides. That one was 1.6 to 1.8 times too high for five of nine films with much La or Zr, and only 0.4 to 0.6 of the four highest measured constants, those of Nb₂O₅, SrTa₂O₆, LaLuO₃ and a bismuth borate.", "electronic_dielectric_constant": 3.33, "static_dielectric_constant": 8.44, "mean_born_charges_e": {"Al": 2.82, "N": -2.26, "O": -1.95, "Si": 3.16}}, "run_times": ["r²SCAN+rVV10 relaxation, perturbation theory with a field and Allen–Feldman sums in our DFT code (102 atoms): 316 s on 16 vCPUs (AMD EPYC)."]}